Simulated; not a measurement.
{"material": "amorphous SiO₂/largely crystalline HfO₂ with an oxide layer of 50% Ho and 50% W", "family": "dipole layers between amorphous silica and largely crystalline hafnia", "design": {"dopant": "W", "codopant": "Ho", "share": 50}, "added_cations_1e14_per_cm2": {"Ho": 3.63, "W": 3.63}, "method": "Learned potentials made this structure. NEP89 quenched the two films, and PET-MAD relaxed them, and then, with every mass set to 25 u, melted the middle of the stack at 5000 K, held it at 3200 K for 4.5 ps, cooled it to 1400 K in 9 ps and then to 100 K, and relaxed it. r²SCAN in our DFT code at 500 eV (PAW, Γ point, dipole correction) then relaxed it for up to 12 steps, towards 0.12 eV/Å. Atoms tagged 0 stayed where the potentials put them, and those tagged 2 moved as one body. The undoped stacks' and crystalline oxides' values were calculated beforehand in our DFT code, with the same PAW files. A threshold shift is the vacuum step of a blank, which is the same stack with a layer of HfO₂, less this stack's. The learned potential is poor for open 4f shells, so it melted Y in place of Ho, and only the DFT relaxation tells the two apart. There Ho is trivalent, with its 4f electrons held in the core, so their levels are left out of the gap.", "check_against_measurements": "This method missed its check: for six elements, differences between mean shifts were 0.32 V off, where 0.25 was allowed and predicting no change gives 0.44. That supports a large change's direction, and not its size. The other quantities are unchecked. No measured shift was compared for Ho. No measured shift was compared for W.", "limits": "There is no silicon channel, gate metal or fixed charge, and the layer was put at the interface by hand. The potentials have no explicit long-range electrostatics. PET-MAD's energies favour large dipoles more than r²SCAN's do, so it probably exaggerates differences between layers. The slab's free faces can set its gap. The melt's height is fixed by an assumed volume for each oxide, which the added thickness mostly repeats.", "note": "This is one small glass. Its step scatters from glass to glass by 0.6 to 1.2 V, depending on the layer, so only the mean of many is a prediction. A state's shares are as our DFT code divides it among the atoms, and another division would give other shares.", "caution": "Some of these results are doubtful; see the notes after them.", "zero_of_the_shifts": "The blank only adds HfO₂ to HfO₂, which should shift nothing, yet its vacuum step lies 0.26 ± 0.05 V from that of the stack with no layer, for an unknown cause. So the zero of these shifts is unsure by about that much, and those from the blank were mostly more negative than the measured ones. This layer's mean shift is negative from the blank and positive from the stack with no layer, so the calculation doesn't show which way it moves a threshold.", "threshold_shift_of_all_cells_V": {"mean": -0.226, "standard_error": 0.082, "cells": 126, "mean_from_the_stack_with_no_layer": 0.037}, "r2SCAN": {"vacuum_step_hafnia_less_silica_eV": -1.708, "slab_gap_eV": 3.591, "highest_filled_state_shares": {"Si": 0.0, "O": 0.97, "Hf": 0.02, "Ho": 0.0, "W": 0.02}, "lowest_empty_state_shares": {"Si": 0.02, "O": 0.39, "Hf": 0.02, "Ho": 0.01, "W": 0.56}, "threshold_shift_V": -0.385, "largest_force_left_eV_per_angstrom": 0.076, "dopants": {"Ho": {"effective_coordination_number": 5.59, "oxygen_bond_angstrom": 2.27, "share_of_its_oxygens_on_Si": 0.18, "share_of_its_oxygens_on_Hf": 0.47}, "W": {"effective_coordination_number": 4.59, "oxygen_bond_angstrom": 1.842, "share_of_its_oxygens_on_Si": 0.16, "share_of_its_oxygens_on_Hf": 0.42}}, "Si_O_Si_bridges": 45, "oxygens_on_one_Si": 6, "O_O_bonds": 0}, "structure_from_the_learned_potentials": {"cell_angstrom": [10.5, 10.5, 30.0], "elements": "Si O Si Si Si O O O O Si O O Si O O O O O Si O O Si O O Si Si O Si O Si O O O O Si O O Si O Si O O O Si Si O Si Si Si O Si O O O Si O O O O O O O O Si O O O O O Si O O O Hf Hf Hf Hf Hf Hf O Hf O Hf O O O O O Hf Hf O O O O Hf O O O Hf O O O O O Hf O O O O Hf Hf Hf Hf O O O O O O O O Hf O Hf O O O Hf O O O O Hf O O O O Hf O Hf O O Hf O O O O O Ho O O O Ho O O W O O Ho Ho W O O O O O O W O W", "tags": "11110110001110111110001100100110001001000111100100111100011001000011011112122121111121212221122221111212121121221211221111211221112211222222122211111111111111111111111111", "positions_angstrom": [[9.315, 8.25, 11.835], [0.435, 3.573, 19.807], [6.406, 7.633, 11.754], [2.332, 7.362, 9.563], [8.864, 7.868, 6.382], [9.308, 3.834, 10.359], [1.498, 6.276, 10.468], [5.533, 2.681, 6.719], [7.373, 4.471, 6.079], [2.384, 2.802, 8.935], [8.083, 10.308, 14.201], [10.335, 7.1, 12.367], [5.419, 4.806, 11.798], [10.433, 10.126, 8.61], [4.57, 10.083, 10.399], [9.131, 1.364, 9.839], [9.221, 8.119, 10.223], [3.431, 1.854, 9.739], [7.989, 7.433, 9.416], [9.747, 3.645, 5.43], [7.304, 3.575, 8.523], [9.928, 2.061, 5.81], [6.236, 6.113, 12.235], [9.813, 9.743, 12.228], [4.35, 5.27, 8.839], [6.373, 3.944, 7.23], [2.671, 8.486, 10.697], [0.784, 9.171, 7.598], [3.167, 4.187, 8.72], [2.799, 5.208, 13.493], [2.509, 6.782, 12.998], [6.188, 0.344, 5.7], [8.029, 0.079, 7.546], [1.421, 7.861, 8.283], [1.207, 6.284, 12.083], [2.064, 2.247, 7.471], [4.922, 0.519, 8.053], [6.385, 1.976, 11.855], [10.311, 8.581, 6.461], [8.949, 4.845, 6.212], [3.718, 6.763, 8.919], [8.998, 9.092, 16.894], [7.813, 8.097, 12.435], [8.551, 4.468, 9.094], [4.753, 0.942, 9.605], [1.906, 10.106, 6.915], [2.13, 1.106, 6.338], [10.132, 2.444, 10.583], [5.07, 1.144, 6.553], [5.334, 5.141, 7.57], [4.163, 0.627, 13.747], [5.047, 8.363, 12.202], [6.034, 1.662, 10.292], [7.977, 5.851, 9.657], [7.746, 10.481, 5.94], [3.649, 1.097, 5.755], [9.071, 6.394, 5.707], [5.1, 4.935, 10.222], [4.074, 4.621, 12.679], [9.815, 1.931, 7.439], [0.899, 1.515, 5.34], [5.193, 1.411, 12.79], [9.45, 4.824, 7.769], [9.256, 0.728, 8.378], [8.181, 7.773, 7.867], [7.981, 8.925, 5.5], [2.897, 4.821, 15.045], [6.412, 3.574, 12.048], [8.751, 1.072, 5.223], [3.845, 9.237, 11.541], [6.606, 7.89, 10.141], [1.039, 2.754, 9.823], [10.467, 6.65, 19.21], [7.061, 9.198, 24.348], [3.634, 5.209, 20.565], [8.811, 6.614, 23.249], [5.308, 1.363, 23.246], [5.162, 2.402, 19.448], [5.309, 6.612, 23.25], [7.037, 7.15, 19.391], [7.022, 5.588, 20.649], [6.53, 4.005, 15.75], [0.514, 9.255, 16.508], [2.104, 2.975, 17.279], [1.808, 10.493, 24.717], [8.668, 6.465, 17.449], [0.064, 5.206, 22.77], [1.827, 6.148, 21.071], [0.06, 9.201, 24.349], [1.809, 6.613, 23.253], [0.056, 10.455, 22.765], [1.822, 1.055, 21.054], [3.314, 3.278, 20.121], [3.558, 10.45, 22.762], [0.06, 3.949, 24.351], [7.061, 2.476, 22.959], [1.807, 2.799, 24.774], [5.521, 9.209, 20.519], [8.855, 8.143, 18.729], [3.542, 0.825, 19.051], [8.806, 6.488, 21.219], [8.811, 8.05, 24.776], [1.886, 7.976, 17.105], [5.309, 10.491, 24.719], [7.155, 10.442, 20.54], [0.061, 7.731, 22.959], [7.364, 7.541, 15.206], [9.199, 2.398, 14.601], [8.808, 10.492, 24.723], [3.568, 10.068, 20.675], [8.811, 1.363, 23.248], [3.56, 9.199, 24.347], [0.162, 10.261, 20.568], [1.809, 8.053, 24.777], [5.266, 1.135, 21.114], [8.513, 4.195, 20.304], [7.062, 10.449, 22.763], [3.559, 7.725, 22.961], [0.258, 9.113, 18.68], [1.66, 0.398, 16.677], [7.142, 9.413, 18.591], [9.011, 2.498, 19.422], [0.059, 2.483, 22.956], [1.826, 2.244, 19.136], [0.157, 0.309, 14.571], [7.06, 7.726, 22.96], [8.806, 5.241, 24.72], [1.789, 7.561, 19.024], [3.714, 8.342, 19.354], [8.938, 4.99, 15.166], [5.31, 2.799, 24.773], [3.556, 5.198, 22.767], [10.387, 5.315, 20.656], [5.186, 6.395, 21.17], [7.057, 5.2, 22.765], [3.559, 2.476, 22.959], [5.308, 5.24, 24.723], [3.558, 3.948, 24.35], [8.811, 2.8, 24.776], [1.807, 1.365, 23.245], [8.863, 3.214, 17.479], [5.31, 8.05, 24.773], [7.06, 3.947, 24.348], [1.809, 5.242, 24.73], [3.141, 1.59, 14.606], [5.088, 9.418, 17.358], [3.286, 10.142, 12.768], [8.902, 1.229, 21.104], [3.855, 4.641, 16.97], [8.858, 9.238, 20.522], [1.344, 4.76, 12.754], [10.357, 7.585, 15.267], [6.952, 9.69, 15.954], [7.103, 1.628, 19.295], [5.634, 4.298, 19.827], [8.848, 6.681, 15.692], [0.048, 1.168, 19.05], [7.237, 1.436, 16.211], [1.18, 2.15, 15.336], [3.844, 0.745, 16.722], [7.971, 3.023, 15.898], [1.785, 9.0, 20.684], [5.16, 6.758, 17.716], [4.98, 10.392, 14.947], [4.768, 2.662, 17.528], [10.349, 1.915, 12.098], [2.94, 5.736, 18.748], [5.476, 8.206, 18.682], [7.823, 1.417, 12.295], [9.32, 0.697, 13.307]]}, "structure_after_r2SCAN": {"cell_angstrom": [10.5, 10.5, 30.0], "elements": "Si O Si Si Si O O O O Si O O Si O O O O O Si O O Si O O Si Si O Si O Si O O O O Si O O Si O Si O O O Si Si O Si Si Si O Si O O O Si O O O O O O O O Si O O O O O Si O O O Hf Hf Hf Hf Hf Hf O Hf O Hf O O O O O Hf Hf O O O O Hf O O O Hf O O O O O Hf O O O O Hf Hf Hf Hf O O O O O O O O Hf O Hf O O O Hf O O O O Hf O O O O Hf O Hf O O Hf O O O O O Ho O O O Ho O O W O O Ho Ho W O O O O O O W O W", "tags": "11110110001110111110001100100110001001000111100100111100011001000011011112122121111121212221122221111212121121221211221111211221112211222222122211111111111111111111111111", "positions_angstrom": [[9.275, 8.289, 11.808], [-0.061, 3.651, 19.443], [6.36, 7.651, 11.756], [2.331, 7.357, 9.528], [8.864, 7.868, 6.382], [9.31, 3.845, 10.345], [1.451, 6.273, 10.369], [5.533, 2.681, 6.719], [7.373, 4.471, 6.079], [2.384, 2.802, 8.935], [7.985, 10.348, 14.174], [10.297, 7.125, 12.291], [5.383, 4.824, 11.788], [10.433, 10.126, 8.61], [4.599, 10.082, 10.368], [9.126, 1.365, 9.839], [9.168, 8.182, 10.201], [3.41, 1.84, 9.739], [7.96, 7.442, 9.411], [9.747, 3.645, 5.43], [7.304, 3.575, 8.523], [9.928, 2.061, 5.81], [6.135, 6.148, 12.271], [9.74, 9.786, 12.216], [4.35, 5.27, 8.839], [6.373, 3.944, 7.23], [2.671, 8.467, 10.664], [0.784, 9.171, 7.598], [3.167, 4.187, 8.72], [2.648, 5.085, 13.302], [2.409, 6.685, 12.919], [6.188, 0.344, 5.7], [8.029, 0.079, 7.546], [1.421, 7.861, 8.283], [1.115, 6.264, 11.958], [2.064, 2.247, 7.471], [4.922, 0.519, 8.053], [6.289, 2.038, 11.802], [10.311, 8.581, 6.461], [8.949, 4.845, 6.212], [3.718, 6.763, 8.919], [8.625, 9.34, 16.736], [7.789, 8.071, 12.429], [8.545, 4.478, 9.086], [4.739, 0.952, 9.586], [1.906, 10.106, 6.915], [2.13, 1.106, 6.338], [10.124, 2.457, 10.569], [5.07, 1.144, 6.553], [5.334, 5.141, 7.57], [3.945, 0.756, 13.579], [5.017, 8.42, 12.206], [6.002, 1.722, 10.238], [7.983, 5.862, 9.665], [7.746, 10.481, 5.94], [3.649, 1.097, 5.755], [9.071, 6.394, 5.707], [5.116, 4.949, 10.209], [3.998, 4.563, 12.59], [9.815, 1.931, 7.439], [0.899, 1.515, 5.34], [5.002, 1.56, 12.665], [9.45, 4.824, 7.769], [9.256, 0.728, 8.378], [8.181, 7.773, 7.867], [7.981, 8.925, 5.5], [2.528, 4.584, 14.818], [6.412, 3.622, 12.047], [8.751, 1.072, 5.223], [3.824, 9.254, 11.484], [6.568, 7.875, 10.142], [1.042, 2.745, 9.83], [10.033, 6.766, 18.896], [6.574, 9.313, 24.018], [3.133, 5.29, 20.24], [8.324, 6.729, 22.92], [4.822, 1.478, 22.917], [4.673, 2.496, 19.13], [4.822, 6.727, 22.921], [6.601, 7.252, 19.088], [6.546, 5.681, 20.331], [6.176, 4.083, 15.356], [0.097, 9.598, 16.311], [1.582, 3.381, 17.013], [1.321, 10.608, 24.388], [8.257, 6.622, 17.142], [-0.423, 5.321, 22.44], [1.342, 6.242, 20.768], [-0.426, 9.316, 24.019], [1.322, 6.728, 22.924], [-0.43, 10.57, 22.435], [1.34, 1.18, 20.705], [2.809, 3.385, 19.69], [3.071, 10.565, 22.433], [-0.427, 4.064, 24.021], [6.574, 2.59, 22.629], [1.321, 2.914, 24.445], [5.074, 9.318, 20.228], [8.441, 8.253, 18.476], [3.121, 0.91, 18.754], [8.337, 6.595, 20.879], [8.324, 8.165, 24.446], [1.519, 8.359, 16.847], [4.822, 10.606, 24.39], [6.688, 10.558, 20.218], [-0.426, 7.846, 22.629], [6.912, 7.75, 15.02], [9.062, 2.49, 14.472], [8.321, 10.607, 24.394], [3.112, 10.176, 20.374], [8.324, 1.478, 22.919], [3.073, 9.314, 24.018], [-0.303, 10.39, 20.279], [1.323, 8.168, 24.448], [4.79, 1.257, 20.801], [8.032, 4.283, 20.064], [6.575, 10.564, 22.434], [3.072, 7.84, 22.632], [-0.173, 9.245, 18.473], [1.243, 0.845, 16.741], [6.681, 9.494, 18.278], [8.523, 2.624, 19.117], [-0.428, 2.598, 22.626], [1.314, 2.276, 18.668], [0.044, 0.409, 14.544], [6.574, 7.84, 22.63], [8.32, 5.356, 24.391], [1.341, 7.721, 18.732], [3.269, 8.423, 19.103], [8.552, 5.161, 14.845], [4.823, 2.914, 24.443], [3.069, 5.313, 22.438], [9.922, 5.397, 20.316], [4.703, 6.493, 20.83], [6.57, 5.314, 22.435], [3.072, 2.591, 22.63], [4.821, 5.355, 24.393], [3.072, 4.062, 24.021], [8.324, 2.915, 24.447], [1.32, 1.48, 22.915], [8.349, 3.494, 17.247], [4.823, 8.165, 24.444], [6.573, 4.062, 24.019], [1.323, 5.357, 24.4], [2.832, 1.628, 14.417], [4.634, 9.446, 17.079], [3.159, 10.196, 12.617], [8.402, 1.355, 20.798], [3.383, 4.703, 16.798], [8.38, 9.364, 20.239], [1.222, 4.692, 12.5], [9.896, 7.833, 15.061], [6.613, 9.859, 15.833], [6.619, 1.723, 18.96], [5.142, 4.4, 19.484], [8.416, 6.86, 15.394], [-0.5, 1.26, 18.734], [6.977, 1.589, 15.926], [0.957, 2.489, 15.089], [3.454, 0.751, 16.484], [7.652, 3.197, 15.599], [1.337, 9.113, 20.42], [4.683, 6.797, 17.475], [4.748, 10.545, 14.786], [4.281, 2.7, 17.193], [10.286, 1.953, 12.1], [2.441, 5.896, 18.459], [5.016, 8.26, 18.412], [7.696, 1.41, 12.251], [9.191, 0.748, 13.266]]}, "notes_on_the_results": {"known_limit": "Where our DFT code holds a lanthanide's 4f shell in the core, it uses pslibrary's PAW files with an added f projector. That projector was set by agreement with VASP, so a repeat in VASP isn't wholly independent. "}, "run_times": ["melt and quench of 2 cells with the learned potential PET-MAD, 64 runs (170 atoms): 2,266 to 6,085 s each on 4 vCPUs (AMD EPYC, Intel Xeon).", "r²SCAN relaxation in our DFT code, 127 runs (170 atoms): 151 to 2,371 s each on 16 vCPUs (AMD EPYC, Intel Xeon).", "HSE06 single point in our DFT code, 4 runs (170 atoms): 523 to 592 s each on 16 vCPUs (AMD EPYC)."]}